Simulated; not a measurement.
{"formula": "CuCrHfS4", "space_group": "Cm", "property": "band gap and magnetic moments under pressure", "method": {"name": "r²SCAN, from cells of slightly less and more volume with the shape and atoms relaxed, at 0 K", "program": "dft", "known_error": "In our tests of r²SCAN on nine mostly stiff crystals without moments, the gap's dE/d ln V was on average 1.0 eV from the measured one and its dE/dP 7 meV per GPa, though a soft crystal's error per GPa can be many times that, and those tests say nothing of a magnet's slopes."}, "notes": ["The slopes leave out spin–orbit coupling, which can change them.", "The remaining notes are on the crystal's structure and ground state.", "r²SCAN can choose the wrong magnetic order, or give one to a crystal that really has none."], "caution": "The crystal's structure or ground state is in some doubt; see the notes after the results.", "structure": {"cell": {"a": 12.552, "b": 3.58, "c": 6.156, "beta": 98.79}, "sites": [["Cu", "2a", 0, 0, 0], ["Cr", "2a", 0.2176, 0, 0.0652], ["Hf", "2a", 0.712, 0, 0.5598], ["S", "2a", 0.0974, 0, 0.7065], ["S", "2a", 0.3253, 0, 0.4252], ["S", "2a", 0.5968, 0, 0.1838], ["S", "2a", 0.8229, 0, 0.9456]], "relaxed_in": "r²SCAN", "starting_structure": "a calculated one from the Alexandria database"}, "values": {"gap_slope_with_pressure_meV_per_GPa": -53.4, "gap_slope_with_log_volume_eV": 3.51, "least_direct_gap_slope_with_log_volume_eV": 2.88, "log_moment_slope_with_log_volume": 0.28, "hydrostatic_bulk_modulus_GPa": 65.9}, "ground_state": {"method": "r²SCAN", "program": "dft", "energy_above_hull_meV_per_atom": 53, "band_gap_eV": 0.98, "band_gap_with_spin_orbit_eV": 0.96, "magnetic_order": "antiferromagnetic"}, "notes_on_the_results": {"notes": ["With 2% less and more volume (steps of 0.02 in ln V), and the shape and atoms relaxed, in the same magnetic order, the pressure changes by +1.37 and −1.26 GPa, which is a bulk modulus of 65.9 GPa. Each 1% of volume changes a by 0.41%, b by 0.27% and c by 0.33%, and the angles too.", "The r²SCAN gap changes by −71 meV when squeezed and by +69 meV when stretched, so dE/d ln V is 3.51 eV and dE/dP is −53.4 meV per GPa.", "The least direct gap changes by −61 meV when squeezed and by +55 meV when stretched, so its dE/d ln V is 2.88 eV and its dE/dP is −43.8 meV per GPa.", "The integral of the spin density's size, which is 0.50 μB per atom, changes by −0.56% when squeezed and by +0.57% when stretched, so d ln m/d ln V is 0.28.", "The remaining notes are on the crystal's structure and ground state.", "The crystal lies 53 meV per atom above another structure of this formula, one from the Materials Project in space group Imma.", "Without a U, the gap in r²SCAN of a compound with moments on an open d shell can be several times too narrow."]}, "run_times": {"this_property": ["r²SCAN relaxation in a fixed cell, 9 runs (14 atoms, 135 k-points, spin-polarised): from 17 s (4 steps) to 40 s (5 steps) on 16 vCPUs, summing to 4.0 min.", "r²SCAN single point with band energies, 3 runs (14 atoms, 135 k-points, bands at 60 k-points, spin-polarised): 15 to 39 s each on 16 vCPUs, summing to 92 s.", "Together these used 88 vCPU-minutes."]}}